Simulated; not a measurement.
{"series": "MoCl4* + Al* → MoCl3* + AlCl* on Mo(110)", "what_changes": "the layer that covers the face", "about": "These values are gathered from the members' own records, and the series may have further members that aren't given here. A pair of members is compared in the methods that have both. The methods disagree on it if two put it in opposite orders, each by more than any stated margin, and it's otherwise too close to tell if one is within that margin. Signs are counted likewise. A percentage is null where the mean size is within the margin. Agreement between methods doesn't show that they're right.", "quantities": [{"quantity": "the top above the reactants, in eV", "methods_and_checks": ["Plane-wave PAW DFT. rev-vdW-DF2 made the structures and vibrations, from starts that learned potentials proposed, and r²SCAN+rVV10, optB88-vdW and RPBE are single points on those structures. optB88-vdW is close kin to rev-vdW-DF2, so their agreement shows little. RPBE has no dispersion, so it binds large fragments too weakly, to the slab and to each other. A star marks what is adsorbed. Energies are electronic, with no zero-point energy unless they say so. PET-MAD ran with D3 dispersion. A covered cell keeps its whole layer, and no barrier to getting through that is counted. Against 15 barriers of small molecules on Ru, Rh, Ir and NiAl, derived from measurements (three are those of functionals that match molecular beams, one of them RPBE), the mean absolute error was 0.41 eV (46% of the mean size) in rev-vdW-DF2, 0.50 (55%) in r²SCAN+rVV10, 0.35 (39%) in optB88-vdW and 0.16 (18%) in RPBE. On average rev-vdW-DF2 put the 7 from the gas 0.56 eV (77%) too low, the 5 splittings on the surface 0.29 eV (31%) too low and the 3 recombinations 0.28 eV (22%) too high. In rev-vdW-DF2, 29 differences between them of over 0.2 eV (0.87 on average) were 58% off, and 86% had the right sign. So rev-vdW-DF2 missed our pass mark (0.2 eV and 25%, with differences under 50% off and 85% right in sign). RPBE met it. Trends between faces are barely tested. No measured case had a halogen, a precursor or a large ligand, or was on Mo or a silicide. That check is of clean faces. Among spectators only two values were checked, water's binding among O on Ru and CO's barrier to burning among O on Rh (with 0.44 of a layer, against the measured 0.5), and the mean absolute error was 0.18 eV (20% of the mean size) in rev-vdW-DF2, 0.33 (37%) in r²SCAN+rVV10, 0.18 (21%) in optB88-vdW and 0.27 (30%) in RPBE. These are too few for a pass."], "members": [{"member": "none", "rev-vdW-DF2": 0.56, "r²SCAN+rVV10": 0.68, "optB88-vdW": 0.55, "RPBE": 0.61}, {"member": "Al*, 16 in the cell, or 14.3 a nm²", "note": "Its own record lists doubts.", "rev-vdW-DF2": 0.69, "r²SCAN+rVV10": 0.78, "optB88-vdW": 0.62, "RPBE": 0.5}], "agreement": {"margin": 0.05, "all methods but RPBE": {"on_each_member's_sign": {"agree": 2, "disagree": 0}, "on_each_pair's_order": {"agree": 1, "disagree": 0}}, "all methods": {"on_each_member's_sign": {"agree": 2, "disagree": 0}, "on_each_pair's_order": {"agree": 0, "disagree": 1}}, "r²SCAN+rVV10 against rev-vdW-DF2": {"on_each_member's_sign": {"agree": 2, "disagree": 0}, "on_each_pair's_order": {"agree": 1, "disagree": 0}, "mean_difference": 0.105, "mean_absolute_difference_as_percent_of_the_mean_size": 16.8, "mean_absolute_difference_in_changes_between_members_as_percent_of_their_mean_size": 23.1}, "optB88-vdW against rev-vdW-DF2": {"on_each_member's_sign": {"agree": 2, "disagree": 0}, "on_each_pair's_order": {"agree": 1, "disagree": 0}, "mean_difference": -0.04, "mean_absolute_difference_as_percent_of_the_mean_size": 6.4, "mean_absolute_difference_in_changes_between_members_as_percent_of_their_mean_size": 46.2}, "RPBE against rev-vdW-DF2": {"on_each_member's_sign": {"agree": 2, "disagree": 0}, "on_each_pair's_order": {"agree": 0, "disagree": 1}, "mean_difference": -0.07, "mean_absolute_difference_as_percent_of_the_mean_size": 19.2, "mean_absolute_difference_in_changes_between_members_as_percent_of_their_mean_size": 184.6}}}]}